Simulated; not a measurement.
{"molecule": "Co(tBu-dad)", "what": "The cross section and rate for the ionisation of (1,4-di-tert-butyl-1,4-diazabutadiene)cobalt by electrons, with its polarisability, in the gas", "formula": "C10H20CoN2", "ligands": {"tBu-dad": "1,4-di-tert-butyl-1,4-diazabutadiene"}, "about": "Each species is calculated as one molecule in vacuum, in its lowest form found. Molecules are chosen to fill series, and some have never been made.", "series": ["The ions of CoL (L neutral), in the gas"], "method": {"structure": "The lowest form found of the neutral, a quartet, from starts that the learned potential OrbMol-v2 proposed. It was relaxed in ωB97X-D3(BJ), in PySCF.", "cross_section": "The binary-encounter-Bethe (BEB) model of Kim and Rudd (Phys. Rev. A 50, 3954), a formula with no fitted constant, on the binding and kinetic energies of Hartree–Fock orbitals from PySCF 2.15.1. Those are in def2-TZVP. The level with the largest share (98%) of the orbital that ωB97X-D3(BJ)'s ion lacks is moved to ωB97M-V's vertical ionisation energy, as is any that lies above that, and the others keep Hartree–Fock's energies, which are often too deep. The rates depend strongly on those levels, so they're rougher than the peak. It's the total over all the ions that a collision gives, but leaves out excitation followed by autoionisation. Orbitals of like energies are listed together. Atoms beyond Ne have that basis uncontracted, and SBKJC core potentials, after Huo and Kim (Chem. Phys. Lett. 319, 576). Ionisation from those cores is left out.", "on_G₀W₀'s_levels": "The same sum, on ωB97X-D3(BJ)'s orbitals in that basis, with their binding energies from PySCF's G₀W₀ (density-fitted, by analytic continuation), and with no level moved. Each estimates a band of the photoelectron spectrum, without spin–orbit coupling, though beyond about 20 eV a real band often breaks up into satellites. Levels that DFT puts deeper than 40 eV only keep DFT's energies, and are marked so. A level's make-up is Löwdin's, in the free atoms' orbitals. Each spin has levels of its own, which only roughly stand for the ion's multiplets.", "dipole_and_polarisability": "ωB97M-V without its VV10 term, in PySCF, with all electrons in x2c-TZVPPall and diffuse functions. The polarisability is the electronic part alone, from the dipole in small static fields."}, "checks_against_measurements": ["On 1 measured peak cross section of a transition metal's compound, BEB on Hartree–Fock's levels is off by 0.30 Å² (2.0%), but that is too few to judge. BEB on G₀W₀'s levels is off by 9.7%.", "The rates, and the cross sections away from the peak, aren't checked.", "On 23 measured first photoelectron bands of transition metals' compounds (mostly closed shells), G₀W₀ is off by a mean of 0.25 eV (2.6%) and at most 0.7 eV, which passes the limit of 5% that was set beforehand. Their deeper levels aren't checked.", "On 16 measured polarisabilities (of hydrides, halides, three metallocenes and OsO4), ωB97M-V is off by a mean of 0.31 Å³ (3.6%), which passes the limit of 6% that was set beforehand, as do its trends. It had no case like this one, so this counts as unchecked."], "doubts": ["Some of these results are doubtful; see the notes after them."], "vertical_ionisation_energy_eV": {"ωB97M-V": 5.53, "PBE0-D3(BJ)": 5.44, "r²SCAN-D4": 5.47, "B2GP-PLYP-D3(BJ)": 6.04}, "Hartree–Fock_orbitals_[binding_eV,kinetic_eV,electrons]": [[6.4, 42.6, 1, "moved to the ionisation energy"], [7.7, 91.4, 1], [8.3, 157.4, 1], [9.2, 163.2, 2], [9.4, 109.3, 1], [10.3, 99.0, 1], [10.8, 112.7, 1], [10.9, 52.2, 1], [11.4, 44.6, 2], [11.4, 158.0, 1], [11.4, 197.4, 1], [12.1, 107.4, 1], [12.3, 50.6, 1], [12.5, 63.2, 2], [12.6, 37.8, 1], [12.8, 34.3, 3], [12.9, 96.5, 1], [13.3, 93.1, 1], [13.7, 62.2, 1], [13.8, 28.9, 4], [13.8, 35.6, 2], [13.8, 42.3, 1], [14.0, 54.6, 1], [14.1, 62.6, 1], [14.6, 27.6, 4], [14.7, 29.4, 1], [14.8, 34.5, 2], [15.3, 29.7, 3], [15.8, 28.3, 2], [16.3, 26.9, 3], [16.7, 28.9, 2], [17.0, 33.5, 3], [18.0, 30.2, 2], [18.4, 36.8, 1], [18.7, 41.3, 1], [20.2, 36.8, 2], [21.1, 40.4, 2], [24.0, 42.8, 1], [24.9, 42.0, 1], [25.2, 34.8, 8], [28.0, 42.5, 2], [29.0, 38.2, 2], [31.7, 44.8, 1], [32.5, 46.7, 2], [33.4, 47.6, 1], [73.0, 112.9, 3], [79.8, 114.6, 3], [116.5, 59.6, 1], [122.2, 60.2, 1], [305.4, 435.9, 20], [422.2, 601.9, 4]], "BEB_cross_section_Å²": {"8 eV": 0.549, "10 eV": 1.13, "12 eV": 1.92, "15 eV": 4.29, "20 eV": 10.7, "30 eV": 20.8, "50 eV": 29.8, "70 eV": 32.2, "100 eV": 32.0, "200 eV": 26.4, "500 eV": 16.0, "1000 eV": 9.88}, "its_peak": {"eV": 81, "Å²": 32.5}, "BEB_rate_coefficient_for_Maxwellian_electrons_m³_per_s": {"kT = 2 eV": {"value": 1.7e-15, "with_the_methods'_highest_and_lowest_ionisation_energies": [1.3e-15, 1.7e-15]}, "kT = 3 eV": {"value": 8.2e-15, "with_the_methods'_highest_and_lowest_ionisation_energies": [7.3e-15, 8.4e-15]}, "kT = 5 eV": {"value": 4.3e-14, "with_the_methods'_highest_and_lowest_ionisation_energies": [4.1e-14, 4.4e-14]}, "kT = 10 eV": {"value": 2.1e-13, "with_the_methods'_highest_and_lowest_ionisation_energies": [2.1e-13, 2.1e-13]}}, "on_G₀W₀'s_levels": {"G₀W₀_levels_[binding_eV,kinetic_eV,electrons,make-up]": [[5.7, 51.7, 1, "52% N 2p, 39% C 2p"], [6.0, 175.5, 2, "85% Co 3d"], [6.4, 191.9, 1, "94% Co 3d"], [7.0, 151.1, 1, "55% Co 3d, 28% N 2p"], [7.5, 181.7, 1, "82% Co 3d"], [7.8, 194.1, 2, "92% Co 3d"], [8.4, 153.7, 1, "63% Co 3d, 20% N 2p"], [8.5, 53.2, 1, "56% N 2p, 31% C 2p"], [9.7, 104.9, 1, "41% Co 3d, 31% N 2p"], [9.8, 53.1, 1, "47% N 2p, 28% C 2p"], [10.3, 45.9, 1, "39% N 2p, 32% C 2p"], [10.6, 58.5, 1, "36% C 2p, 30% N 2p"], [10.7, 78.6, 1, "45% C 2p, 24% Co 3d"], [10.8, 36.8, 1, "73% C 2p"], [11.4, 36.2, 1, "77% C 2p"], [11.7, 38.6, 2, "68% C 2p, 20% H 1s"], [12.0, 35.4, 3, "62% C 2p, 26% H 1s"], [12.0, 56.5, 1, "42% C 2p, 22% N 2p"], [12.1, 33.3, 1, "57% C 2p, 25% H 1s"], [12.5, 33.6, 1, "55% C 2p, 26% H 1s"], [12.8, 37.6, 1, "49% C 2p, 30% H 1s"], [12.9, 34.6, 4, "52% C 2p, 32% H 1s"], [13.0, 29.3, 3, "56% C 2p, 41% H 1s"], [13.8, 28.0, 6, "58% C 2p, 32% H 1s"], [13.8, 31.0, 2, "55% C 2p, 33% H 1s"], [14.2, 29.7, 2, "63% C 2p, 28% H 1s"], [14.7, 29.5, 2, "64% C 2p, 28% H 1s"], [15.1, 27.4, 4, "65% C 2p, 24% H 1s"], [15.5, 31.9, 4, "58% C 2p"], [16.4, 30.9, 2, "62% C 2p, 21% H 1s"], [16.6, 38.3, 2, "42% C 2p, 24% H 1s"], [18.1, 36.9, 2, "40% C 2p, 20% H 1s"], [18.8, 41.6, 2, "29% C 2s, 24% C 2p"], [21.2, 43.5, 2, "33% C 2s, 30% C 2p"], [22.2, 35.5, 8, "46% C 2s, 32% H 1s"], [24.1, 43.9, 2, "44% C 2s"], [25.0, 39.2, 2, "58% C 2s"], [26.9, 46.1, 1, "35% C 2s, 33% N 2s"], [27.2, 47.5, 1, "36% N 2s, 33% C 2s"], [27.6, 46.7, 1, "38% C 2s, 36% N 2s"], [27.9, 47.6, 1, "38% N 2s, 37% C 2s"], [64.5, 113.1, 3, "100% Co 3p", "DFT's"], [67.5, 114.3, 3, "100% Co 3p", "DFT's"], [102.6, 59.6, 1, "99% Co 3s", "DFT's"], [105.3, 60.0, 1, "99% Co 3s", "DFT's"], [279.5, 435.5, 20, "99% C 1s", "DFT's"], [391.5, 601.4, 4, "100% N 1s", "DFT's"]], "BEB_cross_section_Å²": {"8 eV": 0.771, "10 eV": 1.81, "12 eV": 3.22, "15 eV": 7.14, "20 eV": 15.4, "30 eV": 27.2, "50 eV": 37.0, "70 eV": 39.1, "100 eV": 38.3, "200 eV": 31.1, "500 eV": 18.7, "1000 eV": 11.5}, "its_peak": {"eV": 76, "Å²": 39.2}, "BEB_rate_coefficient_for_Maxwellian_electrons_m³_per_s": {"kT = 2 eV": 2.5e-15, "kT = 3 eV": 1.3e-14, "kT = 5 eV": 6.3e-14, "kT = 10 eV": 2.9e-13}, "agreement": "Its first level, at 5.68 eV, is 3% above ωB97M-V's vertical ionisation energy. Its peak is 21% above that on Hartree–Fock's levels, and its rate at kT = 3 eV is 53% above theirs."}, "in_ωB97M-V": {"dipole_moment_D": 0.84, "mean_polarisability_Å³": "It has no value, since the dipole didn't change linearly with the field."}, "atoms_in_ωB97X-D3(BJ)_Å": "Co 0.000 0.000 0.000; C 0.180 -2.882 1.447; C -1.036 -2.164 2.043; C -2.300 -2.997 1.779; C -0.827 -1.972 3.553; N -1.116 -0.862 1.371; C -2.107 -0.014 1.649; C -2.155 1.235 0.996; N -1.228 1.534 0.084; C -1.261 2.820 -0.620; C -2.537 2.931 -1.469; C -1.175 3.992 0.371; C -0.034 2.839 -1.538; H 1.091 -2.284 1.615; H 0.046 -3.017 0.361; H 0.329 -3.874 1.901; H -2.462 -3.111 0.696; H -2.210 -3.999 2.228; H -3.193 -2.516 2.207; H -0.698 -2.942 4.060; H -1.689 -1.463 4.011; H 0.068 -1.358 3.738; H -2.882 -0.261 2.386; H -2.963 1.935 1.242; H -3.437 2.925 -0.835; H -2.541 3.864 -2.056; H -2.606 2.079 -2.164; H -1.131 4.955 -0.163; H -2.050 4.017 1.038; H -0.274 3.896 0.996; H -0.076 1.992 -2.243; H 0.022 3.772 -2.122; H 0.889 2.752 -0.941", "notes_on_the_results": {"doubts": ["The methods disagree on the spin of Co(tBu-dad): the doublet is lower in ωB97M-V, by up to 0.03 eV. The relaxed Co(tBu-dad) is taken as the quartet in every method.", "In ωB97M-V, Co(tBu-dad)⁺ at the neutral's structure is a mixture of spins (⟨S²⟩ is 2.24, against 2.00 for a pure triplet), and no energy is corrected for that.", "In B2GP-PLYP-D3(BJ), Co(tBu-dad)⁺ at the neutral's structure slid away from the electronic state that it started in."]}, "run_times": ["ωB97X-D3(BJ) relaxations of a neutral species, with its vibrations, and its single points in four functionals and with spin–orbit coupling, and its ions at that structure, its Hartree–Fock orbitals and its dipole in small fields, in PySCF (33 atoms): 10,590 s on 16 vCPUs (AMD EPYC).", "ωB97X-D3(BJ) single points of a neutral and its cation, with the neutral's Hartree–Fock orbitals and G0W0 levels, in PySCF (33 atoms): 2,218 s on 16 vCPUs (AMD EPYC)."]}